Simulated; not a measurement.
{"reaction": "[CaBr2]2 → 2 CaBr2", "what": "Splitting the dimer of calcium dibromide, in the gas", "about": "Each species is calculated as one uncharged molecule in vacuum, in its lowest form found, whatever its form in a real solid, liquid or vapour. Molecules are chosen to fill series, and some have never been made.", "series": ["Splitting the dimer of MBr2, in the gas", "Splitting the dimer of CaZ2, in the gas"], "method": {"program": "The DFT code, in Gaussian basis sets, with all electrons and scalar relativity (X2C).", "structures": "Shapes, conformers and spins were searched with the learned potential OrbMol-v2. The lowest few of each spin were then relaxed in PBE0-D3(BJ), which also gave the harmonic vibrations. That used x2c-TZVPPall on C and H, and the energies' basis on other atoms.", "energies": "Single points on those structures, each with a search for lower electronic states, in x2c-TZVPPall (quadruple zeta from K on) with added diffuse functions, and with no counterpoise correction. Open shells are unrestricted, and so is a singlet where that lowers it. Each species has the spin that is lowest in ωB97M-V, which is the main method. ωB97M(2) is a double hybrid.", "CCSD(T)": "On restricted Hartree–Fock orbitals, in x2c-TZVPPall, plus MP2's change on going to x2c-QZVPPall with added diffuse functions. Hf to Hg instead have cc-pwCVTZ-PP and cc-pwCVQZ-PP, with core potentials. The valence is correlated, with any shells just under it, and the rest is frozen. It isn't extrapolated to a complete basis.", "thermal_terms": "An ideal gas at 1 bar, of rigid rotors with PBE0-D3(BJ)'s unscaled harmonic vibrations. The entropy of modes under about 100 cm⁻¹ is damped by Grimme's formula. Only one conformer counts, so entropies and free energies of floppy molecules are rough. All the methods share these terms, and the spin–orbit shift.", "charges_and_bond_orders": "Intrinsic charges and spin populations come from the DFT code's own form of intrinsic atomic orbitals, and bond orders are Wiberg–Mayer indices in similar orbitals.", "spin_orbit_coupling": "Only degenerate radicals' first-order lowering is counted, from their PBE0 orbitals, or for a free atom from the DFT code's built-in PBE atom."}, "check_against_measurements": "This reaction counts as unchecked, as the check had too few cases like it. On 20 measured enthalpies of splitting dimers (halides of Li, Na, K, Al, Ga, In, Sn and Fe, and Al2Me6), ωB97M-V is off by a mean of 5 kJ/mol (3.1%), and passes the marks that were set beforehand.", "check_of_the_search": "Of 139 random reactions that were searched again, with 2.5 times the effort and other random starts, 0 of 263 species and 2 of 32 saddles came out over 4 kJ/mol lower. The largest fall in a barrier was 41 kJ/mol (13%). The reaction enthalpies moved by a mean of 0.1 kJ/mol (0.04%). That leaves out 1 whose repeat hadn't ended.", "products_less_reactants": {"enthalpy_at_298_K_kJ_per_mol": {"ωB97M-V": 205.5, "PBE0-D3(BJ)": 207.2, "r²SCAN-D4": 207.6, "ωB97M(2)": 207.5, "CCSD(T)": 209.2}, "agreement": "The 5 values agree on its sign. They span 4 kJ/mol, or 2% of ωB97M-V's.", "its_parts_kJ_per_mol": {"ωB97M-V electronic energy": 208.2, "spin–orbit shift": 0.0, "PBE0-D3(BJ) zero-point energy": -3.6, "heating to 298 K": 0.9}, "PBE0-D3(BJ)_entropy_at_298_K_J_per_mol_K": 159, "ωB97M-V_Gibbs_energy_at_1_bar_kJ_per_mol": {"298 K": 158, "500 K": 126, "700 K": 94}, "D3(BJ)_dispersion's_part_of_PBE0's_value_kJ_per_mol": 19.1}, "ceilings_on_the_rate": {"method": "A rough ceiling, as no path was searched: the equilibrium constant, times the rate at which the two products would rejoin if every collision of hard spheres 5 Å across did so, and at most kT/h. A barrier to rejoining, a change of spin or the need to line up makes the real rate lower, perhaps by powers of ten. It's the forward rate alone, in the high-pressure limit, so a small molecule at a reactor's pressure can be far slower, and a surface far faster. The rates aren't checked against measurements, and an error of 10 kJ/mol changes one 8-fold at 300 °C. The methods share their entropies, whose error can be tenfold too, and isn't in the spread.", "200 °C": {"log10_of_the_rate_per_s": {"ωB97M-V": -5.1, "PBE0-D3(BJ)": -5.3, "r²SCAN-D4": -5.3, "ωB97M(2)": -5.3, "CCSD(T)": -5.5}, "spread_across_methods_in_powers_of_ten": 0.4, "in_ωB97M-V": {"set_by": "the products' parting", "ΔH_kJ_per_mol": 204, "log10_of_the_prefactor_of_exp(−ΔH/RT)_per_s": 17.4}}, "300 °C": {"log10_of_the_rate_per_s": {"ωB97M-V": -1.2, "PBE0-D3(BJ)": -1.3, "r²SCAN-D4": -1.4, "ωB97M(2)": -1.4, "CCSD(T)": -1.5}, "spread_across_methods_in_powers_of_ten": 0.3, "in_ωB97M-V": {"set_by": "the products' parting", "ΔH_kJ_per_mol": 203, "log10_of_the_prefactor_of_exp(−ΔH/RT)_per_s": 17.4}}, "400 °C": {"log10_of_the_rate_per_s": {"ωB97M-V": 1.6, "PBE0-D3(BJ)": 1.4, "r²SCAN-D4": 1.4, "ωB97M(2)": 1.4, "CCSD(T)": 1.3}, "spread_across_methods_in_powers_of_ten": 0.3, "in_ωB97M-V": {"set_by": "the products' parting", "ΔH_kJ_per_mol": 202, "log10_of_the_prefactor_of_exp(−ΔH/RT)_per_s": 17.3}}}, "species": [{"species": "[CaBr2]2", "name": "calcium dibromide dimer", "formula": "Br4Ca2", "spin": "singlet", "starts_relaxed": {"by the learned potential": 56, "by DFT, until clearly higher": 4}, "in_PBE0-D3(BJ)": {"bonds_to_the_centre": [{"ligand": "Br", "count": 3, "binds": "bridging", "distances_Å": {"Ca–Br": [2.692, 2.923]}, "sum_of_those_bonds'_orders": 0.49, "ligand's_intrinsic_charge_e": -0.84}, {"ligand": "Br", "count": 1, "distances_Å": {"Ca–Br": 2.6}, "bond_order": 0.4, "relaxed_force_constant_N_per_m": 123, "ligand's_intrinsic_charge_e": -0.89}], "angles_degrees": {"Br–Ca–Br": [83, 130]}, "distance_between_the_centres_Å": 3.373, "bond_order_between_the_centres": 0.0, "centre's_charge_e": {"intrinsic": 1.69, "Bader": 1.57}, "dipole_moment_D": 11.03, "highest_filled_level_eV": -7.14, "orbital_gap_eV": 4.81, "zero_point_energy_kJ_per_mol": 10.5, "entropy_at_298_K_J_per_mol_K": 455, "strongest_harmonic_infrared_bands_[cm⁻¹,km/mol]": [[131, 35], [238, 155], [252, 94], [318, 87]], "atoms_Å": "Ca 0.000 0.000 0.000; Br -2.171 -0.529 -1.884; Br 1.548 -1.628 -1.870; Ca 0.011 -0.009 -3.373; Br -0.009 0.007 2.600; Br 0.638 2.142 -1.882"}}, {"species": "CaBr2", "name": "calcium dibromide", "formula": "Br2Ca", "spin": "singlet", "starts_relaxed": {"by the learned potential": 8, "by DFT, until clearly higher": 3}, "in_PBE0-D3(BJ)": {"bonds_to_the_centre": [{"ligand": "Br", "count": 2, "distances_Å": {"Ca–Br": 2.6}, "bond_order": 0.4, "relaxed_force_constant_N_per_m": 130, "ligand's_intrinsic_charge_e": -0.89}], "angles_degrees": {"Br–Ca–Br": [180]}, "centre's_charge_e": {"intrinsic": 1.79, "Bader": 1.61}, "dipole_moment_D": 0.01, "highest_filled_level_eV": -7.89, "orbital_gap_eV": 5.67, "zero_point_energy_kJ_per_mol": 3.5, "entropy_at_298_K_J_per_mol_K": 307, "strongest_harmonic_infrared_bands_[cm⁻¹,km/mol]": [[355, 177]], "atoms_Å": "Ca 0.000 0.000 0.000; Br 2.431 -0.222 0.894; Br -2.432 0.220 -0.893"}}], "notes_on_the_results": {"remarks": ["The dimer is bridged by 3 Br."]}, "run_times": ["search over shapes, conformers and spins, with the learned potential OrbMol-v2, 2 runs (3 to 6 atoms): 13 to 28 s each on 4 vCPUs (AMD EPYC, Intel Xeon).", "PBE0-D3(BJ) relaxations and vibrations, in the DFT code (6 atoms): 735 s on 8 vCPUs (AMD EPYC).", "single points in four functionals, with PBE0's charges and bond orders, in the DFT code (6 atoms): 141 s on 8 vCPUs (AMD EPYC).", "PBE0-D3(BJ) relaxations and vibrations, in the DFT code (3 atoms): 125 s on 4 vCPUs (AMD EPYC).", "single points in four functionals, with PBE0's charges and bond orders, in the DFT code (3 atoms): 55 s on 4 vCPUs (AMD EPYC).", "CCSD(T) in a triple-zeta basis, and MP2 in a quadruple-zeta one, in the DFT code (6 atoms): 125 s on 16 vCPUs (AMD EPYC).", "CCSD(T) in a triple-zeta basis, and MP2 in a quadruple-zeta one, in the DFT code (3 atoms): 9 s on 8 vCPUs (AMD EPYC)."]}